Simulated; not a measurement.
{"formula": "V5W3O20", "space_group": "P1", "property": "electric field gradients and quadrupole couplings", "method": {"name": "r²SCAN+U (U = 1 eV on V and 3 eV on W)", "program": "dft", "known_error": "In our tests on 74 crystals, none a known magnet or with a U, 83 quadrupole couplings lay typically 10% from the measured ones, but small ones can be far off, and in four salts with nearly degenerate d orbitals Fe's Mössbauer splittings were mostly 1.6 to 3 times too large."}, "notes": ["The gradients are for atoms at rest. Vzz is the tensor's principal value of largest size. A coupling is the size of eQVzz/h, for the isotope's tabulated quadrupole moment Q (Stone, IAEA, INDC(NDS)-0833, 2021). A site's number counts its element's sites in the structure's order.", "Spin–orbit coupling is left out, which can move the gradients at and beside W. In our tests it moved some heavy elements' by next to nothing, and Bi's in Bi₂Se₃ by over half.", "We haven't compared a gradient at W1, W2 and W3 with measurement, so the known error doesn't cover it.", "The gradients are those of the magnetic state, whose order, uneven filling of the orbitals or slight distortion can give a site a gradient or an asymmetry that the structure's symmetry forbids. Where it makes a site's atoms differ, the largest is given. An NQR line leaves out the hyperfine field of that order, which would split it.", "The remaining notes are on the crystal's structure and ground state.", "r²SCAN+U can choose the wrong magnetic order, or give one to a crystal that really has none.", "A U can give moments to a compound with one d electron that really has none, as it does the metal SrVO₃, and VO₂, whose ions really pair."], "caution": "Some of these results are doubtful; see the notes after them.", "values": {"sites": {"V1": {"Vzz_1e21_V_per_m2": -4.59, "asymmetry": 0.82, "Vzz_axis": "at 29° to its shortest bond (to O)", "isotope": "51V", "quadrupole_coupling_size_MHz": 5.77, "highest_NQR_line_MHz": 1.15}, "V2": {"Vzz_1e21_V_per_m2": 4.29, "asymmetry": 0.09, "Vzz_axis": "towards a neighbouring O", "isotope": "51V", "quadrupole_coupling_size_MHz": 5.4, "highest_NQR_line_MHz": 1.16}, "V3": {"Vzz_1e21_V_per_m2": 4.39, "asymmetry": 0.52, "Vzz_axis": "towards a neighbouring O", "isotope": "51V", "quadrupole_coupling_size_MHz": 5.52, "highest_NQR_line_MHz": 1.15}, "V4": {"Vzz_1e21_V_per_m2": -2.74, "asymmetry": 0.26, "Vzz_axis": "at 29° to its shortest bond (to O)", "isotope": "51V", "quadrupole_coupling_size_MHz": 3.45, "highest_NQR_line_MHz": 0.734}, "V5": {"Vzz_1e21_V_per_m2": 4.16, "asymmetry": 0.46, "Vzz_axis": "at 12° to its shortest bond (to O)", "isotope": "51V", "quadrupole_coupling_size_MHz": 5.23, "highest_NQR_line_MHz": 1.1}, "W1": {"Vzz_1e21_V_per_m2": -18.5, "asymmetry": 0.38}, "W2": {"Vzz_1e21_V_per_m2": 14.7, "asymmetry": 0.81}, "W3": {"Vzz_1e21_V_per_m2": -13.2, "asymmetry": 0.9}, "O1": {"Vzz_1e21_V_per_m2": -2.9, "asymmetry": 0.52, "isotope": "17O", "quadrupole_coupling_size_MHz": 1.8, "highest_NQR_line_MHz": 0.515}, "O2": {"Vzz_1e21_V_per_m2": 2.58, "asymmetry": 0.56, "isotope": "17O", "quadrupole_coupling_size_MHz": 1.6, "highest_NQR_line_MHz": 0.454}, "O3": {"Vzz_1e21_V_per_m2": -2.25, "asymmetry": 0.27, "isotope": "17O", "quadrupole_coupling_size_MHz": 1.39, "highest_NQR_line_MHz": 0.412}, "O4": {"Vzz_1e21_V_per_m2": -0.52, "asymmetry": 0.36, "isotope": "17O", "quadrupole_coupling_size_MHz": 0.324, "highest_NQR_line_MHz": 0.095}, "O5": {"Vzz_1e21_V_per_m2": 0.7, "asymmetry": 0.78, "isotope": "17O", "quadrupole_coupling_size_MHz": 0.432, "highest_NQR_line_MHz": 0.118}, "O6": {"Vzz_1e21_V_per_m2": -0.61, "asymmetry": 0.57, "isotope": "17O", "quadrupole_coupling_size_MHz": 0.378, "highest_NQR_line_MHz": 0.107}, "O7": {"Vzz_1e21_V_per_m2": -0.77, "asymmetry": 0.67, "isotope": "17O", "quadrupole_coupling_size_MHz": 0.478, "highest_NQR_line_MHz": 0.133}, "O8": {"Vzz_1e21_V_per_m2": 2.46, "asymmetry": 0.21, "isotope": "17O", "quadrupole_coupling_size_MHz": 1.52, "highest_NQR_line_MHz": 0.452}, "O9": {"Vzz_1e21_V_per_m2": -5.8, "asymmetry": 0.78, "isotope": "17O", "quadrupole_coupling_size_MHz": 3.59, "highest_NQR_line_MHz": 0.985}, "O10": {"Vzz_1e21_V_per_m2": -6.68, "asymmetry": 0.33, "isotope": "17O", "quadrupole_coupling_size_MHz": 4.13, "highest_NQR_line_MHz": 1.21}, "O11": {"Vzz_1e21_V_per_m2": -5.67, "asymmetry": 0.82, "isotope": "17O", "quadrupole_coupling_size_MHz": 3.51, "highest_NQR_line_MHz": 0.957}, "O12": {"Vzz_1e21_V_per_m2": -3.81, "asymmetry": 0.28, "isotope": "17O", "quadrupole_coupling_size_MHz": 2.36, "highest_NQR_line_MHz": 0.696}, "O13": {"Vzz_1e21_V_per_m2": -6.12, "asymmetry": 0.59, "isotope": "17O", "quadrupole_coupling_size_MHz": 3.79, "highest_NQR_line_MHz": 1.07}, "O14": {"Vzz_1e21_V_per_m2": -5.02, "asymmetry": 0.07, "isotope": "17O", "quadrupole_coupling_size_MHz": 3.11, "highest_NQR_line_MHz": 0.932}, "O15": {"Vzz_1e21_V_per_m2": -4.93, "asymmetry": 0.95, "isotope": "17O", "quadrupole_coupling_size_MHz": 3.05, "highest_NQR_line_MHz": 0.813}, "O16": {"Vzz_1e21_V_per_m2": -5.08, "asymmetry": 0.92, "isotope": "17O", "quadrupole_coupling_size_MHz": 3.14, "highest_NQR_line_MHz": 0.843}, "O17": {"Vzz_1e21_V_per_m2": -5.2, "asymmetry": 0.71, "isotope": "17O", "quadrupole_coupling_size_MHz": 3.22, "highest_NQR_line_MHz": 0.893}, "O18": {"Vzz_1e21_V_per_m2": -4.75, "asymmetry": 0.62, "isotope": "17O", "quadrupole_coupling_size_MHz": 2.94, "highest_NQR_line_MHz": 0.828}, "O19": {"Vzz_1e21_V_per_m2": -6.05, "asymmetry": 0.08, "isotope": "17O", "quadrupole_coupling_size_MHz": 3.75, "highest_NQR_line_MHz": 1.12}, "O20": {"Vzz_1e21_V_per_m2": -5.21, "asymmetry": 0.82, "isotope": "17O", "quadrupole_coupling_size_MHz": 3.22, "highest_NQR_line_MHz": 0.878}}}, "structure": {"cell": {"a": 3.942, "b": 7.429, "c": 12.673, "alpha": 73.14, "beta": 89.31, "gamma": 89.91}, "sites": [["V", "1a", 0, 0, 0], ["V", "1a", 0.0118, 0.5112, 0.9829], ["V", "1a", 0.0206, 0.0081, 0.4862], ["V", "1a", 0.8245, 0.3417, 0.8028], ["V", "1a", 0.8318, 0.8564, 0.2914], ["W", "1a", 0.8414, 0.8564, 0.7863], ["W", "1a", 0.8494, 0.3599, 0.2839], ["W", "1a", 0.9937, 0.5047, 0.5007], ["O", "1a", 0.3986, 0.8546, 0.7892], ["O", "1a", 0.4048, 0.3576, 0.2916], ["O", "1a", 0.4067, 0.0088, 0.9874], ["O", "1a", 0.4238, 0.3529, 0.7936], ["O", "1a", 0.4251, 0.857, 0.29], ["O", "1a", 0.4179, 0.507, 0.9887], ["O", "1a", 0.4264, 0.0067, 0.4909], ["O", "1a", 0.438, 0.5054, 0.4963], ["O", "1a", 0.9097, 0.0988, 0.8083], ["O", "1a", 0.9094, 0.2671, 0.9533], ["O", "1a", 0.915, 0.5886, 0.8207], ["O", "1a", 0.9122, 0.4328, 0.1404], ["O", "1a", 0.9168, 0.7842, 0.9524], ["O", "1a", 0.9157, 0.9225, 0.6413], ["O", "1a", 0.9227, 0.7666, 0.4573], ["O", "1a", 0.9228, 0.2787, 0.4628], ["O", "1a", 0.9239, 0.5837, 0.3253], ["O", "1a", 0.9273, 0.4377, 0.6468], ["O", "1a", 0.9268, 0.9329, 0.1365], ["O", "1a", 0.926, 0.0974, 0.3239]], "relaxed_in": "r²SCAN+U (U = 1 eV on V and 3 eV on W)", "starting_structure": "a calculated one from the Alexandria database"}, "ground_state": {"method": "r²SCAN+U", "program": "dft", "energy_above_hull_meV_per_atom": 26, "magnetic_order": "ferromagnetic", "kind_of_order_is_decided_in_this_method": false}, "notes_on_the_results": {"notes": ["By Löwdin's projections, V1's d orbitals hold 3.21 electrons, and dxy + dx²−y² − (dxz + dyz)/2 − dz² is −0.20, with z along the axis of Vzz; V2's d orbitals hold 3.24 electrons, and dxy + dx²−y² − (dxz + dyz)/2 − dz² is +0.28, with z along the axis of Vzz; V3's d orbitals hold 3.23 electrons, and dxy + dx²−y² − (dxz + dyz)/2 − dz² is +0.26, with z along the axis of Vzz. These counts move charge from anions to cations, so they compare only between sites with like neighbours, and to about 0.03 electron. A positive imbalance makes Vzz more positive, but uneven p orbitals, which aren't counted, often outweigh it.", "Where the asymmetry is near 1, Vzz's sign and axis say little.", "The remaining notes are on the crystal's structure and ground state.", "The magnetic order is undecided, since the lowest states are too close to rank with confidence.", "The gap depends on the order: in r²SCAN+U and on the same k-points, another state, with opposed spins and no net moment, has a gap that is 0.13 eV wider.", "The electrons with a U may settle in several states, and this is the lowest that a search found in this cell."]}, "run_times": {"this_property": ["r²SCAN+U single point with electric field gradients (28 atoms, 144 k-points, spin-polarised): 2.2 min on 16 vCPUs (AMD EPYC).", "r²SCAN+U single point (28 atoms, 144 k-points, spin-polarised): 2.9 min on 16 vCPUs (AMD EPYC).", "Together these used 82 vCPU-minutes."]}}